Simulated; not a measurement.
{"material": "amorphous Ge₃₉Sb₂₈Se₃₃", "family": "infrared chalcogenide glasses", "design": {"base": "Sb", "second": "Ge", "second_percent": 39, "third": "Se", "third_percent": 33, "fourth": null, "fourth_percent": 0}, "nominal_atomic_percent": {"Ge": 39.0, "Sb": 28.0, "Se": 33.0}, "method": "One cell of this glass, which learned potentials quenched from the melt and DFT then relaxed. One cell's values scatter about the glass's. The melts were cooled under a load, which was chosen to bring six trial glasses near their measured densities. So fast a quench leaves more disorder than a real glass has, and the composition may really crystallise or unmix. VASP then calculated the cells in r²SCAN+rVV10 at one k-point, without spin. A cell counts as relaxed if no force is over 0.15 eV/Å. A learned potential proposes how the ions follow a strain or a field, and directions in which it slides are pinned. That can leave one cell's modulus a fifth too high. The moduli are Voigt's averages, an upper bound. Neighbours are counted within 0.4 Å of the sum of their covalent radii but not across four-membered rings, and their means are over the atoms. The mean bond length averages each kind of bond's median. The formation energy is from the elements' crystals and molecules, whose runs had their own cutoff and k-meshes, with no correction. The electrons' responses are plain r²SCAN's. The spectrum is of independent electrons on a finer mesh, with the empty bands raised by HSE06's shift. Tauc's line is fitted where α is 100,000 to 400,000 per cm. The index is at 1550 nm, from that spectrum alone. The index leaves out the defects' absorption, below the Tauc gap or under 0.25 eV in r²SCAN. A nearly gapless cell's index can be a fifth from the others'.", "check_against_measurements": {"summary": "Against measurements on chalcogenide films and glasses, this method's mean error, and its root-mean-square error in a change, were: density 3% low and 4% (32 cases, and 1 with no value); Young's modulus 14% low and 20% (32 cases); index 7% high and 11% (18 cases); dielectric constant κ 4% high and 24% (8 cases, and 2 with no value); Tauc gap 22% low and 29% (27 cases). Over amorphous materials of all sorts, they were 1% high and 2% for 50 bond lengths, and 1% high and 13% for 53 coordination numbers. Between like materials the Tauc gap did no better than predicting no change. There were too few cases to judge dielectric constant κ. No formation energy or thermal conductivity was compared.", "properties": {"density": {"bar": "met", "least_change_taken_as_resolved": "10%"}, "Young's modulus": {"bar": "missed, with an error in a change of 20%, against a bar of 13% and 44% for predicting no change", "least_change_taken_as_resolved": "22%"}, "refractive index": {"bar": "missed, with an error in a change of 11%, against a bar of 3.5% and 22% for predicting no change", "least_change_taken_as_resolved": "13%"}, "mean bond length": {"bar": "missed, with an error in a change of 2.7% among films, against a bar of 2% and 22% for predicting no change", "least_change_taken_as_resolved": "4%"}, "mean coordination number": {"bar": "missed, with an error in a change of 13% (15% among films), against a bar of 10% and 69% for predicting no change", "least_change_taken_as_resolved": "17%"}}, "failed": {"Tauc gap, between like materials": "an error in a change of 29%, against a bar of 9% and 24% for predicting no change"}}, "atoms_in_the_cell": {"Ge": 39, "Sb": 28, "Se": 33}, "density_g_per_cm3": 5.191, "youngs_modulus_gpa": 30.834, "mean_coordination": 3.08, "mean_bond_length_angstrom": 2.579, "formation_energy_ev_per_atom": -0.036, "static_dielectric_constant": 21.063, "refractive_index": 4.12, "tauc_gap_ev": 0.673, "bulk_modulus_gpa": 20.861, "shear_modulus_gpa": 12.297, "electronic_dielectric_constant": 14.067, "hse06_gap_between_levels_at_gamma_ev": 0.791, "failures": [], "structure_from_the_learned_potential": {"cubic_cell_side_angstrom": 14.146, "positions_angstrom": {"Ge": [[8.436, 2.998, 7.799], [1.617, 3.747, 6.203], [13.352, 10.181, 7.368], [12.031, 7.056, 1.798], [13.493, 7.531, 12.14], [2.236, 10.67, 2.814], [0.632, 1.523, 1.645], [2.922, 9.834, 6.635], [13.708, 11.731, 5.468], [0.446, 5.105, 4.537], [4.837, 9.935, 12.261], [8.694, 14.012, 13.385], [2.097, 3.08, 10.256], [9.227, 6.781, 12.922], [7.663, 13.034, 2.824], [4.069, 11.482, 1.373], [3.091, 0.261, 13.284], [10.568, 5.933, 9.078], [12.267, 8.204, 3.992], [4.914, 2.717, 7.78], [0.391, 7.548, 4.692], [0.911, 8.451, 6.885], [2.245, 2.516, 12.72], [2.242, 8.264, 3.248], [9.157, 4.781, 2.095], [13.475, 1.43, 4.596], [7.298, 14.112, 6.412], [4.557, 7.743, 3.877], [10.751, 7.478, 5.864], [3.766, 6.494, 8.323], [8.333, 6.677, 5.907], [1.895, 7.057, 1.195], [5.367, 14.008, 14.065], [5.913, 12.126, 12.558], [2.498, 6.686, 11.722], [11.009, 9.48, 7.289], [11.245, 6.392, 11.492], [13.878, 8.003, 0.445], [3.772, 6.567, 13.804]], "Sb": [[11.807, 4.332, 1.932], [5.573, 5.545, 2.615], [7.3, 3.388, 3.481], [13.846, 13.926, 11.737], [1.988, 1.355, 5.072], [6.042, 8.079, 13.809], [5.665, 9.553, 2.288], [1.24, 8.852, 10.66], [1.009, 0.429, 7.698], [12.592, 12.522, 13.952], [14.068, 10.583, 1.399], [8.189, 10.427, 3.233], [2.329, 12.851, 11.302], [12.061, 10.865, 3.475], [9.437, 3.216, 11.695], [0.119, 3.169, 8.371], [1.13, 4.641, 2.002], [2.278, 10.435, 12.879], [12.233, 3.891, 4.808], [2.238, 12.002, 5.128], [9.895, 8.394, 0.83], [5.094, 13.77, 2.535], [4.296, 3.926, 13.844], [7.398, 11.627, 9.485], [3.656, 3.415, 2.436], [11.245, 11.572, 10.32], [5.534, 9.288, 9.727], [7.838, 10.073, 6.057]], "Se": [[6.205, 12.031, 6.949], [3.89, 4.578, 6.573], [8.288, 11.741, 12.625], [10.472, 0.833, 12.156], [10.023, 11.467, 6.403], [6.947, 1.468, 13.294], [8.636, 0.637, 8.216], [8.325, 4.717, 13.939], [4.907, 8.514, 6.119], [11.808, 10.43, 12.576], [8.775, 0.079, 4.605], [8.574, 7.069, 2.642], [5.491, 1.429, 5.869], [3.534, 1.388, 9.184], [12.21, 6.327, 7.419], [6.578, 3.837, 9.027], [10.284, 9.28, 9.573], [1.292, 6.575, 8.295], [3.714, 4.957, 10.372], [8.441, 6.7, 8.352], [14.08, 1.968, 13.362], [12.788, 13.888, 6.304], [13.691, 11.429, 9.374], [0.557, 5.39, 12.227], [10.492, 3.445, 8.928], [3.487, 10.692, 8.785], [8.788, 4.086, 5.586], [1.963, 13.69, 1.111], [11.777, 4.163, 12.183], [9.506, 13.748, 1.435], [5.723, 13.287, 10.461], [7.418, 7.271, 11.487], [12.834, 0.331, 2.581]]}}, "structure_relaxed_by_dft": {"cubic_cell_side_angstrom": 14.145, "positions_angstrom": {"Ge": [[8.482, 2.727, 7.546], [1.691, 3.802, 6.149], [13.337, 10.17, 7.4], [12.053, 7.092, 1.724], [13.499, 7.544, 12.118], [2.302, 10.598, 2.839], [0.576, 1.411, 1.565], [2.82, 10.024, 6.731], [13.654, 11.761, 5.489], [0.42, 5.131, 4.503], [4.81, 9.972, 12.361], [8.691, 14.06, 13.539], [2.119, 3.061, 10.272], [9.234, 6.863, 12.733], [7.68, 13.039, 2.945], [4.152, 11.464, 1.433], [3.035, 0.487, 13.306], [10.537, 5.813, 8.961], [12.336, 8.234, 3.938], [5.027, 2.725, 7.754], [0.45, 7.595, 4.656], [0.934, 8.482, 6.89], [2.04, 2.794, 12.875], [2.417, 8.194, 3.308], [9.265, 4.71, 1.831], [13.402, 1.429, 4.566], [7.408, 14.042, 6.662], [4.689, 7.503, 4.127], [10.891, 7.481, 5.825], [4.037, 6.486, 8.232], [8.448, 7.007, 5.721], [1.946, 7.058, 1.212], [5.28, 14.112, 0.013], [5.865, 12.162, 12.739], [2.509, 6.624, 11.727], [11.006, 9.477, 7.266], [11.252, 6.409, 11.342], [13.923, 8.012, 0.413], [3.809, 6.573, 13.815]], "Sb": [[11.958, 4.358, 1.76], [5.63, 5.292, 2.33], [7.469, 3.297, 3.201], [13.772, 13.821, 11.716], [1.929, 1.367, 5.048], [6.035, 8.097, 13.854], [5.612, 9.442, 2.403], [1.287, 8.848, 10.675], [1.012, 0.487, 7.708], [12.544, 12.391, 13.928], [14.073, 10.541, 1.464], [8.157, 10.379, 3.24], [2.364, 12.996, 11.305], [12.006, 10.886, 3.493], [9.494, 3.146, 11.523], [0.222, 3.278, 8.326], [1.137, 4.615, 1.945], [2.252, 10.564, 12.891], [12.141, 3.927, 4.674], [2.17, 12.057, 5.058], [9.867, 8.398, 0.752], [5.087, 13.75, 2.645], [4.661, 4.026, 14.038], [7.233, 11.6, 9.483], [3.624, 3.281, 2.479], [11.132, 11.511, 10.324], [5.308, 9.354, 9.773], [7.752, 9.959, 6.073]], "Se": [[6.104, 12.078, 7.093], [4.015, 4.538, 6.42], [8.239, 11.765, 12.945], [10.493, 0.813, 12.265], [9.955, 11.426, 6.383], [6.956, 1.523, 13.421], [8.642, 0.341, 8.56], [8.338, 4.837, 13.726], [4.77, 8.713, 6.307], [11.727, 10.313, 12.568], [8.828, 0.001, 4.776], [8.67, 6.959, 2.548], [5.666, 1.391, 5.907], [3.545, 1.395, 9.07], [12.279, 6.245, 7.402], [6.689, 3.622, 9.088], [10.211, 9.224, 9.514], [1.526, 6.62, 8.253], [3.746, 4.925, 10.388], [8.448, 6.672, 8.174], [13.892, 1.814, 13.273], [12.721, 13.939, 6.345], [13.614, 11.412, 9.427], [0.536, 5.393, 12.305], [10.507, 3.334, 8.933], [3.313, 10.921, 8.895], [8.179, 4.555, 5.382], [1.895, 13.589, 1.018], [11.787, 4.194, 12.112], [9.499, 13.937, 1.611], [5.676, 13.298, 10.623], [7.37, 7.323, 11.378], [12.771, 0.249, 2.592]]}}, "run_times": ["melt and quench on a learned NEP in LAMMPS, and an anneal on PET-MAD-S 1.6, 6 runs (100 atoms): 1,299 to 1,383 s each on 4 vCPUs (AMD EPYC).", "r²SCAN+rVV10 relaxation in VASP, 6 runs (100 atoms): 438 to 1,262 s each on 16 vCPUs (AMD EPYC).", "r²SCAN response to a field in VASP, with no result, 2 runs: 84 to 92 s each on 16 vCPUs (AMD EPYC).", "r²SCAN+rVV10 elastic constants in VASP, 6 runs (100 atoms): 588 to 1,357 s each on 16 vCPUs (AMD EPYC).", "HSE06 levels in VASP, 4 runs (100 atoms): 154 to 244 s each on 16 vCPUs (AMD EPYC).", "r²SCAN optical spectrum in VASP, 4 runs (100 atoms): 397 to 564 s each on 16 vCPUs (AMD EPYC).", "r²SCAN response to a field in VASP, 2 runs (100 atoms): 2,522 to 3,357 s each on 16 vCPUs (AMD EPYC).", "r²SCAN+rVV10 force constants in VASP, 2 runs (100 atoms): 683 to 711 s each on 16 vCPUs (AMD EPYC)."]}